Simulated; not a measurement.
{"step": "CHCHCH* → C2H2* + CH*", "covered_by": "Si*, 18 in the cell, or 15.6 a nm²", "face": "NiSi₂(111)", "about": "Part of a network of reactions for the thermal atomic layer deposition of NiSi2 on itself. The slab was cut from the crystal at rev-vdW-DF2's lattice (a = 5.437 Å), and is 10.9 Å thick, with its lowest 50% of atoms held and Si outermost. In rev-vdW-DF2 it had the lowest surface energy of 18 endings of 9 low-index faces that aren't polar, each in its smallest cell, at chemical potentials midway between those of the film's equilibria with its two neighbouring solids. In rev-vdW-DF2's tests of this slab with Cl, CO and an adatom, a finer k-mesh than the energies' moved an energy of adsorption by up to 0.02 eV (2.5%), a wider cell (where the site was the same) by 0.009 eV (1.1%), and more held layers by 0.01 eV (1.2%), where the percentages are of those energies' mean size.", "method": "Plane-wave PAW DFT in our DFT code. rev-vdW-DF2 made the structures and vibrations, from starts that learned potentials proposed, and r²SCAN+rVV10, optB88-vdW and RPBE are single points on those structures. optB88-vdW is close kin to rev-vdW-DF2, so their agreement shows little. RPBE has no dispersion, so it binds large fragments too weakly, to the slab and to each other. A star marks what is adsorbed. Energies are electronic, with no zero-point energy unless they say so. PET-MAD ran with D3 dispersion. The slab is Ni36Si72, with its lowest 54 atoms held, in a cell of 1.15 nm² by 30 Å, with a dipole correction. Its k-mesh is 2×2 shifted for structures and 3×3 shifted for energies, which are extrapolated from a Gaussian smearing of 0.2 eV. Each energy had a search for lower electronic states. rev-vdW-DF2's also tested for a magnet, and the other methods have spin only where it found one. In a bond or a structure the slab's atoms are marked (s) and the layer's (l), and z is from the slab's highest atom under the layer alone. Atoms count as bonded within 1.22 times the sum of their covalent radii plus 0.1 Å, and hollows of different stacking aren't told apart. Wavenumbers are with the slab held still, so by the reduced mass the stretch of a bond to one of its atoms is too low, by up to about half where that atom is much the lighter. The layer is held still too, so the stretch of a heavy atom's bond to one of its light atoms can be several times too low. The layer serves as the surface. Its atoms stay near their places in the lowest arrangement found in which all touch the slab, and none of the slab's moves by over about 1.8 Å. Each energy is taken against that layer alone. Whatever the equation names is added to the whole layer. Whether such a layer would form, or last at a process's temperature, isn't tested here. Each reactant and product is at its lowest found, in a cell of its own with the whole layer.", "the_layer_alone_in_rev-vdW-DF2": {"copies_by_their_bonds": {"Si to 1 Ni and 3 Si": 9, "Si to 1 Si": 9}, "contacts_of_bonding_length_between_copies": {"Si–Si": 27}}, "search": "The learned potential PET-MAD began 18 scans and 40 guesses with the bonds half made, and refined the lowest. DFT tried 1 of its lowest paths, and a lower one may exist. Moves between sites are taken to be faster than the step.", "known_errors": ["Against 15 barriers of small molecules on Ru, Rh, Ir and NiAl, derived from measurements (three are those of functionals that match molecular beams, one of them RPBE), the mean absolute error was 0.41 eV (46% of the mean size) in rev-vdW-DF2, 0.50 (55%) in r²SCAN+rVV10, 0.35 (39%) in optB88-vdW and 0.16 (18%) in RPBE. On average rev-vdW-DF2 put the 7 from the gas 0.56 eV (77%) too low, the 5 splittings on the surface 0.29 eV (31%) too low and the 3 recombinations 0.28 eV (22%) too high. In rev-vdW-DF2, 29 differences between them of over 0.2 eV (0.87 on average) were 58% off, and 86% had the right sign. So rev-vdW-DF2 missed our pass mark (0.2 eV and 25%, with differences under 50% off and 85% right in sign). RPBE met it. Trends between faces are barely tested. No measured case had a halogen, a precursor or a large ligand, or was on Mo or a silicide.", "That check is of clean faces. Among spectators only two values were checked, water's binding among O on Ru and CO's barrier to burning among O on Rh (with 0.44 of a layer, against the measured 0.5), and the mean absolute error was 0.18 eV (20% of the mean size) in rev-vdW-DF2, 0.33 (37%) in r²SCAN+rVV10, 0.18 (21%) in optB88-vdW and 0.27 (30%) in RPBE. These are too few for a pass.", "A lower arrangement may exist. A fragment that is no step's reactant has seldom had such a start.", "Of 161 random states and tops on covered faces, a search twice as long from another seed found one lower by over 0.1 eV for 29 (18%), by 1.12 eV at most, and only a higher one for 25. It found one for 1 of the 2 that had none.", "In 14 random cases with no spin in the narrower cells, VASP's r²SCAN+rVV10 gave the saddles' heights over their two ends within 0.008 eV of this program's on average (1.0% of their mean size), and 0.04 eV at worst."], "outcome": "On the lowest proposed path DFT couldn't converge this step's saddle, so the barrier is only an estimate, which may be too high or too low. The top is no stationary point: DFT relaxed it with its reacting coordinates held where PET-MAD's path was highest, and with springs on any other bond within the adsorbate that was about to part. ", "top_above_the_reactants_eV": {"clean": {"rev-vdW-DF2": 2.45, "r²SCAN+rVV10": 2.66, "optB88-vdW": 2.44, "RPBE": 2.52}}, "top_above_the_products_eV": {"clean": {"rev-vdW-DF2": 1.29, "r²SCAN+rVV10": 1.36, "optB88-vdW": 1.33, "RPBE": 1.31}}, "reaction_energy_eV": {"covered": {"rev-vdW-DF2": 1.12, "r²SCAN+rVV10": 1.25, "optB88-vdW": 1.19, "RPBE": 1.29, "range": "0.17 eV, 14% of their mean size (0.13 eV without RPBE)", "signs": "agree"}, "clean": {"rev-vdW-DF2": 1.15, "r²SCAN+rVV10": 1.31, "optB88-vdW": 1.11, "RPBE": 1.21}}, "in_rev-vdW-DF2": {"apart": {"CHCHCH*": "C to 1 Si; C to 2 Si", "CH*": "C to 3 Si", "C2H2*": "C to 1 Si (×2)"}, "at_the_top": {"bonds_to_the_slab_Å": {"C1–Si(l)": [1.87, 1.9], "C3–Si(l)": [1.91], "C5–Si(l)": [1.85]}, "own_bonds_Å": {"C1–H2": 1.11, "C3–H4": 1.1, "C3–C5": 1.43, "C5–H6": 1.1}, "bader_charge_e": -2.71, "bader_charges_e": {"C1": -1.42, "H2": 0.04, "C3": -0.61, "H4": 0.04, "C5": -0.8, "H6": 0.03}, "work_function_eV": {"the_layer_alone": 4.77, "with_it": 4.51}, "wavenumbers_cm-1": "384i 172 245 371 457 547 610 641 649 774 896 916 1016 1137 1179 2938 3002 3015", "structure_Å": "C1 0.00 0.00 3.85; H2 0.67 0.46 4.60; C3 -0.01 -1.94 4.49; H4 0.40 -1.71 5.48; C5 -1.20 -2.73 4.37; H6 -1.97 -2.79 5.15; Si(l) -1.62 0.98 3.74; Si(l) 0.89 -0.23 2.21; Si(l) 0.92 -2.42 2.89; Si(l) -1.20 -3.46 2.67"}}, "doubts": ["Some of these results are doubtful; see the notes after them."], "notes_on_the_results": {"doubts": ["CHCHCH* moves an atom of the slab or the layer by 1.45 Å, so it doesn't simply lie on the face as that was cut.", "CH* moves distant atoms of the slab or the layer by up to 0.6 Å, so its energy may include a change of the face itself.", "In rev-vdW-DF2 1 of 3 starts of CH* didn't stay as they were. The lowest of those moved an atom of the surface by 2.0 Å, 0.27 eV above the given state.", "C2H2* moves an atom of the slab or the layer by 1.34 Å, so it doesn't simply lie on the face as that was cut.", "The top moves an atom of the slab or the layer by 2.1 Å, so it doesn't simply lie on the face as that was cut."]}, "run_times": ["a search for a fragment's layers with the learned potential PET-MAD (129 atoms): 3,088 s on 16 vCPUs (AMD EPYC).", "anneals by molecular dynamics, and relaxations with a learned potential, and not DFT (126 atoms): 99 s on one shared H100.", "relaxations with a learned potential, and not DFT (126 atoms): 1 s on one shared H100.", "rev-vdW-DF2 relaxation of a slab in our DFT code, 2 runs (126 atoms): 89 to 161 s each on 16 vCPUs (AMD EPYC, Intel Xeon).", "rev-vdW-DF2 single point on a slab in our DFT code, with a search for lower electronic states, 4 runs (126 to 132 atoms): 62 to 563 s each on 16 vCPUs (AMD EPYC, Intel Xeon).", "a search for a fragment's poses with the learned potential PET-MAD (132 atoms): 1,139 s on 16 vCPUs (AMD EPYC).", "a search for a step's saddles with the learned potential PET-MAD (132 atoms): 2,791 s on 16 vCPUs (AMD EPYC).", "rev-vdW-DF2 search for a saddle and its ends in our DFT code, with the learned potential PET-MAD choosing the steps (132 atoms): 2,047 s on 16 vCPUs (Intel Xeon).", "r²SCAN+rVV10 single point on a slab in our DFT code, with a search for lower electronic states, 2 runs (126 to 132 atoms): 222 to 443 s each on 16 vCPUs (AMD EPYC, Intel Xeon).", "optB88-vdW single point on a slab in our DFT code, with a search for lower electronic states, 2 runs (126 to 132 atoms): 65 to 143 s each on 16 vCPUs (AMD EPYC, Intel Xeon).", "RPBE single point on a slab in our DFT code, with a search for lower electronic states, 2 runs (126 to 132 atoms): 53 to 171 s each on 16 vCPUs (AMD EPYC, Intel Xeon).", "rev-vdW-DF2 force constants of an adsorbate by finite differences in our DFT code (132 atoms): 735 s on 16 vCPUs (AMD EPYC)."]}